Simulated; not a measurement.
{"formula": "Sr2MnPaO6", "space_group": "I4/mmm", "property": "relaxed structure and formation energy", "method": {"name": "r²SCAN+U (U = 1.7 eV on Mn)", "program": "dft", "known_error": "On oxides and halides with a U in our tests, it missed measured formation enthalpies by 0.03 eV per atom and volumes by 1% on average."}, "notes": ["A learned potential took the relaxation's first steps, and DFT finished it. No distortion of lower symmetry was looked for, except any that an order of spins or orbitals brings, so the crystal may be unstable against one.", "The values with spin–orbit coupling rest on a further run, with no atom moved and the spins started along c. All the others leave it out. With Pa to Cm we haven't tested the coupling's effect on the formation energy against measurement, and it can differ much between functionals and between programs.", "The hull is built from a list of measured and predicted phases of these elements, in the same method. Most of those were relaxed by a learned potential and then loosely by DFT, which in a few left the potential's cell as it was.", "The energies of the metals with a U, and of O₂, F₂ and Cl₂, each have a shift that is fitted to measured formation enthalpies.", "A label such as O1 counts that element's sites, in the structure's order.", "Our list of phases has no other structure of this formula, so none was compared.", "Few compounds of Pa have been made, so a missing competing phase is likelier than usual.", "Protactinium has no stable isotope, so this crystal is radioactive.", "Its gap is called direct or indirect in the zone of the magnetic cell, which is twice as large as the crystal's primitive cell and folds its bands.", "In our tests on oxides, the gap in r²SCAN with a U missed measured ones by 0.5 eV on average, and was about as often too wide as too narrow.", "r²SCAN+U can choose the wrong magnetic order, or give one to a crystal that really has none.", "With a U, an order of the d orbitals can distort a crystal far more than it really does."], "caution": "Some of these results are doubtful; see the notes after them.", "values": {"formation_energy_eV_per_atom": -3.19, "energy_above_hull_meV_per_atom": 81, "band_gap_eV": 1.42, "gap_is_direct": false, "least_direct_gap_eV": 1.61, "density_g_per_cm3": 6.47, "volume_Å3_per_atom": 14.31, "magnetic_order": "antiferromagnetic", "kind_of_order_is_decided_in_this_method": true, "net_moment_μB_per_formula_unit": 0.0, "formation_energy_with_spin_orbit_eV_per_atom": -3.203, "band_gap_with_spin_orbit_eV": 1.4, "dimensions_of_bonding": 3, "is_polar": false, "nearest_neighbours_Å": {"Mn–O": 1.92, "Pa–O": 2.11, "Sr–O": 2.88}, "neighbours": {"Sr": "12 O (4 at 2.88 and 8 at 2.97 Å) [SrO₁₂ cuboctahedron]", "Mn": "6 O (4 at 1.92 and 2 at 2.19 Å) [MnO₆ octahedron, uneven bonds]", "Pa": "6 O (2 at 2.11 and 4 at 2.16 Å) [PaO₆ octahedron]", "O1": "1 Pa at 2.11 Å, 1 Mn at 2.19 Å and 4 Sr at 2.88 Å", "O2": "1 Mn at 1.92 Å, 1 Pa at 2.16 Å and 4 Sr at 2.97 Å"}, "shortest_distances_of_other_pairs_Å": {"Sr–Mn": 3.6, "Sr–Pa": 3.6}, "lowest_mixture_of_other_formulas": [{"formula": "SrPa2O6", "space_group": "C2/m", "share_of_atoms": 0.45, "formation_energy_eV_per_atom": -3.964, "structure_is_from": "our own calculations"}, {"formula": "Sr4Mn2O7", "space_group": "P2_1/c", "share_of_atoms": 0.325, "formation_energy_eV_per_atom": -2.769, "structure_is_by_analogy": true}, {"formula": "Sr2Mn2O5", "space_group": "Pbam", "share_of_atoms": 0.225, "formation_energy_eV_per_atom": -2.611, "structure_is_from": "the Materials Project"}], "energy_above_that_mixture_meV_per_atom": 81}, "structure": {"cell": {"a": 5.767, "c": 8.605}, "sites": [["Sr", "4d", 0, 0.5, 0.25], ["Mn", "2a", 0, 0, 0], ["Pa", "2b", 0, 0, 0.5], ["O", "4e", 0, 0, 0.2549], ["O", "8h", 0.2351, 0.2351, 0]], "relaxed_in": "r²SCAN+U (U = 1.7 eV on Mn)", "before_relaxation": {"source": "a guess, made by putting other elements into a known structure and scaling its cell", "space_group": "Fm-3m", "cell": {"a": 8.284}, "sites": [["Sr", "8c", 0.25, 0.25, 0.25], ["Mn", "4a", 0, 0, 0], ["Pa", "4b", 0.5, 0.5, 0.5], ["O", "24e", 0.2498, 0, 0]]}}, "notes_on_the_results": {"notes": ["The crystal's relaxation began in space group Fm-3m with 10 atoms in the primitive cell, and didn't keep that symmetry.", "Through its 12 O, Sr shares faces with 6 Sr, 4 Mn and 4 Pa, and corners with 12 Sr. Through its 6 O, Mn shares faces with 8 Sr, and corners with 6 Pa. Through its 6 O, Pa shares faces with 8 Sr, and corners with 6 Mn.", "The formation energy is relative to fcc Sr (ferromagnetic in r²SCAN, unlike the real metal; the moments lower that metal by about 8 meV per Sr atom), Mn's fitted energy, tetragonal Pa and O₂'s fitted energy.", "Occupations of the d shells' natural orbitals, out of 1 for each spin, with U = 1.7 eV on Mn: Mn, majority 0.99 × 3, 0.98, 0.45 and minority 0.26, 0.16, 0.09, 0.07 × 2.", "The electrons with a U may settle in several states, and this is the lowest that a search found in this cell. The orbitals with a U have less symmetry than the starting structure, and the atoms were free to follow."]}, "run_times": {"relaxation_and_ground_state": ["The learned potential PET-OMat, first guess at the structure, which DFT may not use (10 atoms): 6 s on 4 vCPUs (Intel Xeon).", "r²SCAN+U single point, 17 runs (spin-polarised): from 8 s (10 atoms, 4×4×4 k-mesh) to 48 s (10 atoms, 432 k-points) on 4 vCPUs (Intel Xeon), summing to 7.4 min.", "r²SCAN+U single point (20 atoms, 216 k-points, spin-polarised): 42 s on 16 vCPUs (Intel Xeon).", "r²SCAN+U search for the lowest filling of the orbitals, 3 runs (spin-polarised, light settings): from 12 s to 66 s (both of those: 10 atoms, 16 k-points) on 4 vCPUs (Intel Xeon), summing to 1.7 min.", "r²SCAN+U relaxation (10 atoms, 7×7×7 k-mesh, spin-polarised, 7 steps): 70 s on 16 vCPUs (Intel Xeon).", "r²SCAN+U relaxation (10 atoms, 5×5×5 k-mesh, spin-polarised, 11 steps): 3.5 min on 4 vCPUs (Intel Xeon).", "r²SCAN+U single point with band energies, 3 runs (20 atoms, spin-polarised): from 21 s (32 k-points, bands at 12 k-points) to 47 s (216 k-points, bands at 59 k-points) on 16 vCPUs (Intel Xeon), summing to 1.9 min.", "r²SCAN+U+SOC single point with band energies (20 atoms, 32 k-points, bands at 12 k-points): 2.7 min on 16 vCPUs (Intel Xeon).", "Together these used 2.6 vCPU-hours."]}}